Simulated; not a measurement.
{"formula": "Y2Co2B2C", "space_group": "C2/m", "property": "Bader charges", "method": {"name": "r²SCAN, with Bader's analysis of the density", "program": "our DFT code", "known_error": "In our tests on over 100 crystals, our DFT code's and VASP's mean charges of an element differed by 0.01 e in the median, and by about 0.3 e at most, in perchlorates, where our DFT code's match a calculation with all the electrons."}, "notes": ["A Bader charge is not an oxidation state: in a salt it's usually smaller, and in an alloy it also counts how the atoms share the space.", "Our own script averages the atoms' charges, and gives any maximum of the density on a bond between two like atoms of a non-metal or metalloid to those atoms.", "Electrons between the atoms, as in an electride, count as an atom's unless the density has a maximum there.", "The remaining notes are on the crystal's structure and ground state.", "r²SCAN puts the magnetic metals Cr, Fe and Co too low in energy beside many of their compounds, so one that has been made can seem unstable, most of all where that element is among its competing phases."], "values": {"mean_charges_e": {"Y": 1.72, "Co": -0.15, "B": -0.85, "C": -1.42}, "mean_basin_volumes_Å3": {"Y": 14.2, "Co": 12.1, "B": 13.5, "C": 12.1}}, "structure": {"cell": {"a": 10.093, "b": 3.541, "c": 6.314, "beta": 125.78}, "sites": [["Y", "4i", 0.438, 0, 0.6824], ["Co", "4i", 0.2033, 0, 0.0897], ["B", "4i", 0.1923, 0, 0.7597], ["C", "2a", 0, 0, 0]], "relaxed_in": "r²SCAN", "starting_structure": "a calculated one from the Alexandria database"}, "ground_state": {"method": "r²SCAN", "program": "our DFT code", "energy_above_hull_meV_per_atom": 76, "magnetic_order": "none"}, "run_times": {"this_property": ["Our DFT code, r²SCAN single point with Bader charges (7 atoms, 1,080 k-points): 5 s on 16 vCPUs (AMD EPYC)."]}}